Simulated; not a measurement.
{"formula": "Ru", "space_group": "P6_3/mmc", "property": "the elastic constants, and the bulk, shear and Young's moduli", "method": {"name": "small strains, starting from the crystal as relaxed in PBEsol", "program": "our DFT code", "run_in": "PBEsol", "as_run": ["Our DFT code strained the relaxed crystal, in PBEsol."], "in_general": "The cell is strained slightly along each independent direction, its atoms are relaxed, and the elastic constants are read from the stresses, in the ground state's own method and magnetic order. The moduli are Hill's means for a dense polycrystal at 0 K. They say how a perfect crystal gives at first, and nothing of when it yields or breaks. Our DFT code, VASP or ABINIT gives the forces and stresses, and our own scripts fit the constants to them. Outside our DFT code they also relax the atoms, and they correct VASP's stress for its cutoff."}, "notes": ["Our DFT code strained the relaxed crystal, in PBEsol."], "values": {"bulk_modulus_in_GPa": 349, "shear_modulus_in_GPa": 216, "Young's_modulus_in_GPa": 538}, "structure": {"cell": {"a": 2.691, "c": 4.248}, "sites": [["Ru", "2c", "1/3", "2/3", 0.25]], "relaxed_in": "PBEsol", "starting_structure": "a measured one from the Crystallography Open Database"}, "notes_on_the_results": {"notes": ["Elastic constants in GPa (atoms relaxed under strains of about 2%, x along a and y in the plane of a and b): C₁₁ = 630, C₁₂ = 206, C₁₃ = 191, C₃₃ = 710, C₄₄ = 206.", "A polycrystal, by Hill's mean: bulk modulus 349 GPa, shear modulus 216 GPa, Young's modulus 538 GPa, Poisson's ratio 0.24."]}, "run_times": {"this_calculation": ["Our DFT code, PBEsol relaxation in a fixed cell for the elastic constants, 2 runs (2 atoms, 17,100 k-points, 1 step): 3 to 4 s each on 4 vCPUs (AMD EPYC).", "Our DFT code, PBEsol relaxation in a fixed cell for the elastic constants, 2 runs (2 atoms, 17,100 k-points, 3 steps): 12 to 14 s each on 16 vCPUs (AMD EPYC).", "Together these used 7.4 vCPU-minutes."]}}